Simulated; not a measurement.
{"formula": "YInO3", "space_group": "P6_3/mmc", "property": "orbital make-up of the electronic states", "method": {"name": "r²SCAN, with Löwdin's projections of the states", "program": "our DFT code", "known_error": "In our tests on 61 crystals, our DFT code and VASP agreed within 0.05 eV on a centre and 1 point on a share nine times in ten, but another choice of orbitals often changes a share by 10 to 60% of itself, and typically moves a centre by 0.1 eV, or by 0.3 for an early metal's d and 0.7 for a metal's p."}, "notes": ["Our DFT code projects the states on free atoms' orbitals, made orthogonal by Löwdin's method, and our own script averages over energy, so counts and shares are approximate.", "A shell's centre is the mean energy of the middle 80% of its filled states, over all its element's atoms, and its marks are the means around their 10% and 90% points. Its count includes its share of the bonds, so a formally empty shell has one too.", "What a shell has below the lowest energy that is counted, as in the 2s bands of N, O and F, is left out, so its count can be short.", "Energies are from the valence-band top, and states are counted down to −12 eV, or −17 for In 5s. A shell may have gaps between its marks, so its centre is a mean and needn't be a level. Weight in a distant band can pull a mark far out, and the centre too.", "The shares of the highest filled and the lowest empty state are means over any states that are degenerate with them. Those within 0.3 eV can differ, since a flatter band nearby can outweigh that state.", "The rest of the states lies in shells that aren't named, such as most elements' outer s, or in no orbital, as between the atoms. At the lowest empty state it is so large that the named shells are a poor description. Most metals' empty p shells aren't projected on, so their neighbours' counts and shares take in part of that weight.", "The d shell of Y is wide enough to take in part of the neighbours' states, so its weight in the filled states can be too high.", "These states are calculated without spin–orbit coupling, which would split In 5p.", "The remaining notes are on the crystal's structure and ground state.", "The gap in r²SCAN is typically 20 to 30% too narrow, by our tests."], "caution": "The crystal's structure or ground state is in some doubt; see the notes after the results.", "structure": {"cell": {"a": 3.639, "c": 12.33}, "sites": [["Y", "2a", 0, 0, 0], ["In", "2c", "1/3", "2/3", 0.25], ["O", "2b", 0, 0, 0.25], ["O", "4f", "1/3", "2/3", 0.0789]], "relaxed_in": "r²SCAN", "starting_structure": "a calculated one from the Alexandria database"}, "values": {"filled_shells": {"Y 4d": {"electrons_per_atom": 1.1, "centre_eV": -2.07, "lower_mark_eV": -3.6, "upper_mark_eV": -0.8}, "In 5s": {"electrons_per_atom": 0.6, "centre_eV": -4.6, "lower_mark_eV": -9.0, "upper_mark_eV": -3.0}, "In 5p": {"electrons_per_atom": 0.8, "centre_eV": -2.78, "lower_mark_eV": -4.9, "upper_mark_eV": -1.3}, "O 2p": {"electrons_per_atom": 5.0, "centre_eV": -1.63, "lower_mark_eV": -3.7, "upper_mark_eV": -0.3}}, "shares_within_0.3_eV_of_the_valence_band_top_percent": {"O 2p": 95, "Y 4d": 1, "the rest": 4}, "shares_within_0.3_eV_of_the_conduction_band_bottom_percent": {"In 5s": 44, "O 2p": 16, "In 5p": 2, "Y 4d": 1, "the rest": 37}, "shares_of_the_highest_filled_state_percent": {"O 2p": 95, "the rest": 4}, "shares_of_the_lowest_empty_state_percent": {"In 5s": 46, "O 2p": 13, "Y 4d": 1, "the rest": 41}}, "ground_state": {"method": "r²SCAN", "program": "our DFT code", "energy_above_hull_meV_per_atom": 26, "magnetic_order": "none"}, "notes_on_the_results": {"notes": ["The remaining notes are on the crystal's structure and ground state.", "Another structure of this formula, a measured one (COD 4031663) in space group P6_3cm, lies 22 meV per atom below the crystal."]}, "run_times": {"this_property": ["Our DFT code, r²SCAN single point with density of states (10 atoms, 192 k-points, 1,620-point k-mesh for the density of states): 7 s on 16 vCPUs (AMD EPYC)."]}}